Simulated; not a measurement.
{"series": "Adatoms on Al(111) with Pd in a quarter of its top layer", "what_changes": "the adatom", "about": "These values are gathered from the members' own records, and the series may have further members that aren't given here. A pair of members is compared in the methods that have both. The methods disagree on it if two put it in opposite orders, each by more than any stated margin, and it's otherwise too close to tell if one is within that margin. Signs are counted likewise. A percentage is null where the mean size is within the margin. Agreement between methods doesn't show that they're right.", "quantities": [{"quantity": "barrier for hopping, in the easiest direction, in eV", "methods_and_checks": ["Plane-wave PAW in the DFT code. Sites and paths were searched on a learned potential that was corrected to each member's first method, and were converged in every semilocal one, while any hybrid's values are single points. A barrier for hopping is the highest saddle on the lowest route that was found from the adatom's lowest site to a copy of it, less that site's energy. On flat faces, mostly of metals, r²SCAN+rVV10's barriers have a median error of 26% against 87 measurements, which misses our mark of 20%. No strained, capped, alloyed or partly covered metal was among them."], "members": [{"member": "Al", "note": "Its own record lists a doubt.", "r²SCAN+rVV10": 0.531, "PBEsol": 0.779, "RPBE": 0.513}, {"member": "Cu", "note": "Its own record lists a doubt, and the adatom is only metastable on the surface. A rearranged structure has an adsorption energy of -3.61 eV in r²SCAN+rVV10.", "r²SCAN+rVV10": 0.485, "PBEsol": 0.817, "RPBE": 0.415}, {"member": "Mo", "note": "Its own record lists a doubt.", "r²SCAN+rVV10": 0.781, "PBEsol": 1.408, "RPBE": 0.9}], "agreement": {"margin": 0.02, "all methods": {"on_each_member's_sign": {"agree": 3, "disagree": 0}, "on_each_pair's_order": {"agree": 2, "disagree": 1}}, "PBEsol against r²SCAN+rVV10": {"on_each_member's_sign": {"agree": 3, "disagree": 0}, "on_each_pair's_order": {"agree": 2, "disagree": 1}, "mean_difference": 0.402, "mean_absolute_difference_as_percent_of_the_mean_size": 67.2, "mean_absolute_difference_in_changes_between_members_as_percent_of_their_mean_size": 128.0}, "RPBE against r²SCAN+rVV10": {"on_each_member's_sign": {"agree": 3, "disagree": 0}, "on_each_pair's_order": {"agree": 3, "disagree": 0}, "mean_difference": 0.0103, "mean_absolute_difference_as_percent_of_the_mean_size": 11.5, "mean_absolute_difference_in_changes_between_members_as_percent_of_their_mean_size": 63.9}}}, {"quantity": "barrier for exchange with a surface atom, in eV", "methods_and_checks": ["Plane-wave PAW in the DFT code. Sites and paths were searched on a learned potential that was corrected to each member's first method, and were converged in every semilocal one, while any hybrid's values are single points. In an exchange the adatom takes a surface atom's place, and that atom becomes the adatom. On flat faces, mostly of metals, r²SCAN+rVV10's barriers have a median error of 26% against 87 measurements, which misses our mark of 20%. No strained, capped, alloyed or partly covered metal was among them."], "members": [{"member": "Al", "note": "Its own record lists a doubt.", "r²SCAN+rVV10": 0.415, "PBEsol": 0.288, "RPBE": 0.341}, {"member": "Co", "note": "Its own record lists a doubt, and the adatom is only metastable on the surface.", "r²SCAN+rVV10": 0.236, "PBEsol": 0.563, "RPBE": 0.557}, {"member": "Cu", "note": "Its own record lists a doubt, and the adatom is only metastable on the surface. A rearranged structure has an adsorption energy of -3.61 eV in r²SCAN+rVV10.", "r²SCAN+rVV10": 0.37, "RPBE": 0.213}, {"member": "Mo", "note": "Its own record lists a doubt.", "r²SCAN+rVV10": 0.044, "PBEsol": 0.028, "RPBE": 0.061}], "agreement": {"margin": 0.02, "all methods": {"on_each_member's_sign": {"agree": 4, "disagree": 0}, "on_each_pair's_order": {"agree": 4, "disagree": 2}}, "RPBE against r²SCAN+rVV10": {"on_each_member's_sign": {"agree": 4, "disagree": 0}, "on_each_pair's_order": {"agree": 4, "disagree": 2}, "mean_difference": 0.0268, "mean_absolute_difference_as_percent_of_the_mean_size": 53.4, "mean_absolute_difference_in_changes_between_members_as_percent_of_their_mean_size": 122.3}, "PBEsol against r²SCAN+rVV10": {"on_each_member's_sign": {"agree": 3, "disagree": 0}, "on_each_pair's_order": {"agree": 2, "disagree": 1}, "mean_difference": 0.0613, "mean_absolute_difference_as_percent_of_the_mean_size": 67.6, "mean_absolute_difference_in_changes_between_members_as_percent_of_their_mean_size": 122.4}}}, {"quantity": "adsorption energy, in eV", "methods_and_checks": ["Plane-wave PAW in the DFT code. Sites and paths were searched on a learned potential that was corrected to each member's first method, and were converged in every semilocal one, while any hybrid's values are single points. An adsorption energy is from the clean slab and the free atom, and is negative where the atom binds. Against 26 measured adsorption energies of metal atoms, nearly all on metals, r²SCAN+rVV10's median error is 26% (0.53 eV; always guessing the measured median gives 15%), and it binds too strongly in 21. That misses our mark of 10%."], "members": [{"member": "Al", "note": "Its own record lists a doubt.", "r²SCAN+rVV10": -3.098, "PBEsol": -3.569, "RPBE": -2.823}, {"member": "Co", "note": "Its own record lists a doubt, and the adatom is only metastable on the surface.", "r²SCAN+rVV10": -3.006, "PBEsol": -4.234, "RPBE": -3.114}, {"member": "Cu", "note": "Its own record lists a doubt, and the adatom is only metastable on the surface. A rearranged structure has an adsorption energy of -3.61 eV in r²SCAN+rVV10.", "r²SCAN+rVV10": -3.293, "PBEsol": -3.725, "RPBE": -2.624}, {"member": "Mo", "note": "Its own record lists a doubt.", "r²SCAN+rVV10": -3.116, "PBEsol": -4.589, "RPBE": -3.244}, {"member": "W", "note": "Its own record lists a doubt, and the adatom is only metastable on the surface. A rearranged structure has an adsorption energy of -6.95 eV in r²SCAN+rVV10.", "r²SCAN+rVV10": -4.468, "PBEsol": -5.784, "RPBE": -4.382}], "agreement": {"margin": 0.02, "all methods": {"on_each_member's_sign": {"agree": 5, "disagree": 0}, "on_each_pair's_order": {"agree": 5, "disagree": 4, "too_close_to_tell": 1}}, "PBEsol against r²SCAN+rVV10": {"on_each_member's_sign": {"agree": 5, "disagree": 0}, "on_each_pair's_order": {"agree": 6, "disagree": 3, "too_close_to_tell": 1}, "mean_difference": -0.984, "mean_absolute_difference_as_percent_of_the_mean_size": 29.0, "mean_absolute_difference_in_changes_between_members_as_percent_of_their_mean_size": 93.8}, "RPBE against r²SCAN+rVV10": {"on_each_member's_sign": {"agree": 5, "disagree": 0}, "on_each_pair's_order": {"agree": 5, "disagree": 4, "too_close_to_tell": 1}, "mean_difference": 0.159, "mean_absolute_difference_as_percent_of_the_mean_size": 7.5, "mean_absolute_difference_in_changes_between_members_as_percent_of_their_mean_size": 63.4}}}]}